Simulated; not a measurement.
{"formula": "Hg4CdAs2I4", "space_group": "P2_1", "property": "orbital make-up of the electronic states", "method": {"name": "r²SCAN+rVV10, with Löwdin's projections of the states", "program": "our DFT code", "known_error": "In our tests on 61 crystals, our DFT code and VASP agreed within 0.05 eV on a centre and 1 point on a share nine times in ten, but another choice of orbitals often changes a share by 10 to 60% of itself, and typically moves a centre by 0.1 eV, or by 0.3 for an early metal's d and 0.7 for a metal's p."}, "notes": ["Our DFT code projects the states on free atoms' orbitals, made orthogonal by Löwdin's method, and our own script averages over energy, so counts and shares are approximate.", "A shell's centre is the mean energy of the middle 80% of its filled states, over all its element's atoms, and its marks are the means around their 10% and 90% points. Its count includes its share of the bonds, so a formally empty shell has one too.", "In our tests against measurement (in arXiv:1505.05245 and arXiv:2007.11150), r²SCAN put the d states of Zn and Cd 1.6 to 3.2 eV too high.", "Energies are from the valence-band top, and states are counted down to −17 eV. A shell may have gaps between its marks, so its centre is a mean and needn't be a level. Weight in a distant band can pull a mark far out, and the centre too.", "The shares of the highest filled and the lowest empty state are means over any states that are degenerate with them. Those within 0.3 eV can differ, since a flatter band nearby can outweigh that state.", "These states are calculated without spin–orbit coupling, which would split Hg 5d and I 5p.", "The remaining notes are on the crystal's structure and ground state.", "With spin–orbit coupling a gap in r²SCAN+rVV10 is usually too narrow, so it needn't be nearer the real one than the gap without."], "caution": "Some of these results are doubtful; see the notes after them.", "structure": {"cell": {"a": 7.933, "b": 12.98, "c": 8.115, "beta": 115.77}, "sites": [["Hg", "2a", 0.016, 0, 0.4411], ["Hg", "2a", 0.0357, 0.9616, 0.947], ["Hg", "2a", 0.1764, 0.2341, 0.8294], ["Hg", "2a", 0.4667, 0.4938, 0.0744], ["Cd", "2a", 0.4942, 0.7773, 0.4995], ["As", "2a", 0.1479, 0.4234, 0.8739], ["As", "2a", 0.1953, 0.0452, 0.7739], ["I", "2a", 0.1857, 0.1808, 0.2413], ["I", "2a", 0.1994, 0.7552, 0.5947], ["I", "2a", 0.3651, 0.752, 0.1238], ["I", "2a", 0.3795, 0.4846, 0.4457]], "relaxed_in": "r²SCAN+rVV10", "starting_structure": "a calculated one from the Materials Project"}, "values": {"filled_shells": {"Hg 5d": {"electrons_per_atom": 9.9, "centre_eV": -6.21, "lower_mark_eV": -7.0, "upper_mark_eV": -5.7}, "Cd 4d": {"electrons_per_atom": 10.0, "centre_eV": -7.71, "lower_mark_eV": -7.8, "upper_mark_eV": -7.7}, "As 4s": {"electrons_per_atom": 1.8, "centre_eV": -10.66, "lower_mark_eV": -11.8, "upper_mark_eV": -4.9}, "As 4p": {"electrons_per_atom": 4.1, "centre_eV": null, "lower_mark_eV": null, "upper_mark_eV": -0.5}, "I 5p": {"electrons_per_atom": 5.6, "centre_eV": -1.26, "lower_mark_eV": -3.2, "upper_mark_eV": -0.3}}, "shares_within_0.3_eV_of_the_valence_band_top_percent": {"I 5p": 84, "As 4p": 9, "Hg 5d": 2, "Cd 4d": 1, "the rest": 4}, "shares_within_0.3_eV_of_the_conduction_band_bottom_percent": {"As 4s": 23, "I 5p": 10, "As 4p": 6, "Hg 5d": 4, "the rest": 57}, "shares_of_the_highest_filled_state_percent": {"I 5p": 89, "As 4p": 5, "Hg 5d": 2, "the rest": 4}, "shares_of_the_lowest_empty_state_percent": {"As 4s": 26, "I 5p": 6, "Hg 5d": 4, "the rest": 63}}, "ground_state": {"method": "r²SCAN+rVV10", "program": "our DFT code", "energy_above_hull_meV_per_atom": 0, "magnetic_order": "none"}, "notes_on_the_results": {"notes": ["Part of As 4p lies far down, among the s bands, which pull its lower mark down to −6.6 eV, and can pull its centre too, which comes out at −2.40 eV, so neither is given as a value.", "At the conduction-band bottom the band is so light that few k-points lie near it, so the shares within 0.3 eV of it may be off by 10 points.", "The rest of the states lies in shells that aren't named, such as most elements' outer s, or in no orbital, as between the atoms. At the conduction-band bottom it is so large that the named shells are a poor description. Most metals' empty p shells aren't projected on, so their neighbours' counts and shares take in part of that weight.", "The remaining notes are on the crystal's structure and ground state.", "The ground state's band edges weren't searched for again with spin–orbit coupling, so its gap with that may be too wide.", "At its size, the gap in r²SCAN+rVV10 is typically 20 to 40% too narrow, by our tests, and can be under half the real one."]}, "run_times": {"this_property": ["Our DFT code, r²SCAN+rVV10 single point with density of states (22 atoms, 48 k-points, 320-point k-mesh for the density of states): 4.3 min on 16 vCPUs (AMD EPYC)."]}}